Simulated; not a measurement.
{"formula": "Mn3Sn2Ge", "space_group": "P6/mmm", "property": "plasma frequency and Fermi velocity", "method": {"name": "r²SCAN", "program": "The DFT code and BoltzTraP2 26.3.1", "known_error": "In our tests on 28 metals, its plasma frequencies missed the measured ones by 13% in the median and were mostly too high, most of all in the magnets Fe and FeSn, at 1.7 and 2.6 times the measured."}, "notes": ["BoltzTraP2 interpolated the bands from 168 irreducible k-points. The sums over the Fermi surface are at 300 K, without spin–orbit coupling. The plasma frequency is Drude's, unscreened. All electrons are taken to have one mean free path λ, which isn't calculated. Correlations that make electrons heavier are left out.", "These are the figures of the magnetic order that is given, and can change much with that order.", "The remaining notes are on the crystal's structure and ground state.", "r²SCAN puts grey tin, the reference for Sn, about 0.1 eV per atom too far below white tin, the metal (against the real difference in Mehl et al., arXiv:2010.07168). So a metal's formation energy can be about 0.1 eV too high for each Sn atom, as our fit to measured intermetallics also finds, with a wide scatter. That changes its energy above the hull only where elemental Sn is a competing phase.", "r²SCAN can give a metal moments that are too large, or that the real one lacks, and can choose the wrong order."], "structure": {"cell": {"a": 5.199, "c": 4.619}, "sites": [["Mn", "3f", 0.5, 0, 0], ["Sn", "2d", "1/3", "2/3", 0.5], ["Ge", "1a", 0, 0, 0]], "relaxed_in": "r²SCAN", "starting_structure": "a calculated one from the Open Quantum Materials Database"}, "values": {"plasma_frequency_eV": 4.24, "rms_fermi_velocity_1e5_m_per_s": 5.72, "resistivity_times_mean_free_path_1e-16_ohm_m2": 16.8, "lowest_plasma_frequency_eV": 3.41, "highest_plasma_frequency_eV": 5.53, "resistivity_times_mean_free_path_along_best_axis_1e-16_ohm_m2": 11.7, "resistivity_times_mean_free_path_along_worst_axis_1e-16_ohm_m2": 21.6, "spin_polarisation_of_current_percent": 24}, "ground_state": {"method": "r²SCAN", "program": "dft", "energy_above_hull_meV_per_atom": 91, "magnetic_order": "ferromagnetic"}, "notes_on_the_results": {"notes": ["The plasma frequency is 3.41 eV in the ab plane and 5.53 along c, with a root mean square of 4.24.", "The resistivity times λ is 21.6 × 10⁻¹⁶ Ω m² in the ab plane and 11.7 along c, with a harmonic mean of 16.8.", "The mean plasma frequency is 3.33 eV for the majority spin and 2.61 eV for the minority spin, which add in squares. In these sums the two spins have 0.14 and 0.24 states per eV and atom, with root-mean-square velocities of 7.45 and 4.43 × 10⁵ m/s. With one relaxation time, the current's spin polarisation is 24%, in favour of the majority spin."]}, "run_times": {"this_property": ["r²SCAN single point with band energies (6 atoms, 1,100 k-points, bands at 72 k-points, spin-polarised): 24 s on 4 vCPUs (AMD EPYC).", "r²SCAN single point with band energies, 2 runs (6 atoms, 1,100 k-points, spin-polarised): 15 s (bands at 168 k-points) and 24 s (bands at 320 k-points) on 16 vCPUs (AMD EPYC).", "BoltzTraP2, band interpolation and Boltzmann transport, 2 runs (6 atoms): 11 s (10 bands, 72 irreducible k-points) and 12 s (11 bands, 168 irreducible k-points) on 4 vCPUs (Intel Xeon).", "Together these used 14 vCPU-minutes."]}}